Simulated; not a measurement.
{"formula": "Sr5SnGe2", "space_group": "I4/mcm", "property": "plasma frequency and Fermi velocity", "method": {"name": "r²SCAN", "program": "The DFT code and BoltzTraP2 26.3.1", "known_error": "In our tests on 28 metals, its plasma frequencies missed the measured ones by 13% in the median and were mostly too high, most of all in the magnets Fe and FeSn, at 1.7 and 2.6 times the measured."}, "notes": ["BoltzTraP2 interpolated the bands from 278 irreducible k-points. The sums over the Fermi surface are at 300 K, without spin–orbit coupling. The plasma frequency is Drude's, unscreened. All electrons are taken to have one mean free path λ, which isn't calculated. Correlations that make electrons heavier are left out."], "caution": "Some of these results are doubtful; see the notes after them.", "values": {"plasma_frequency_eV": 0.5, "rms_fermi_velocity_1e5_m_per_s": 1.93, "resistivity_times_mean_free_path_1e-16_ohm_m2": 434, "lowest_plasma_frequency_eV": 0.33, "highest_plasma_frequency_eV": 0.56, "resistivity_times_mean_free_path_along_best_axis_1e-16_ohm_m2": 325, "resistivity_times_mean_free_path_along_worst_axis_1e-16_ohm_m2": null}, "structure": {"cell": {"a": 8.287, "c": 16.063}, "sites": [["Sr", "4c", 0, 0, 0], ["Sr", "16l", 0.1784, 0.6784, 0.1354], ["Sn", "4a", 0, 0, 0.25], ["Ge", "8h", 0.387, 0.887, 0]], "relaxed_in": "r²SCAN", "starting_structure": "a calculated one from the Alexandria database"}, "ground_state": {"method": "r²SCAN", "program": "dft", "energy_above_hull_meV_per_atom": 0, "magnetic_order": "none"}, "notes_on_the_results": {"notes": ["The plasma frequency is 0.56 eV in the ab plane and 0.33 along c, with a root mean square of 0.50. On their own k-mesh, these sums have 0.088 states per eV and atom at the Fermi level.", "The resistivity times λ is 325 × 10⁻¹⁶ Ω m² in the ab plane and 1300 along c, with a harmonic mean of 434. A product of over 999 isn't given as a value, since it is only rough, and the k-mesh's noise can make it far too low.", "In this method it has few carriers, whose number rests on a slight overlap of the bands, so these figures are only rough.", "The remaining notes are on the crystal's structure and ground state.", "The ground state's bands, in r²SCAN, touch or overlap only slightly, and that functional can close a real gap."]}, "run_times": {"this_property": ["r²SCAN single point with band energies, 7 runs (16 atoms, 5×5×5 k-mesh): from 13 s (bands at 20 k-points) to 53 s (bands at 320 k-points) on 16 vCPUs (AMD EPYC), summing to 3.5 min.", "BoltzTraP2, band interpolation and Boltzmann transport, 4 runs (16 atoms, 6 bands): from 2 s (20 irreducible k-points) to 3 s (278 irreducible k-points) on 4 vCPUs (AMD EPYC), summing to 10 s.", "Together these used 57 vCPU-minutes."]}}